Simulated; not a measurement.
{"formula": "CuSbOSe", "space_group": "Aem2", "property": "surface energy and band edges", "of": {"face": "(1 1 1)", "terminations": ["O (out of CuO), with Sb at 0.85 Å beneath it as cut", "Cu (out of CuO), with Se at 0.74 Å beneath it as cut"]}, "method": {"name": "r²SCAN on a slab", "program": "dft"}, "notes": ["The cut shares one plane's atoms unevenly between the two sides, and a face that ends in a whole plane can have very different values.", "The slab's two sides differ, so its energy and stress are their means, and any pair of numbers is in the order of the terminations.", "The slab is bare and stoichiometric. A learned potential (PET-OMat) chose its cut.", "The values leave out spin–orbit coupling.", "The remaining notes are on the crystal's structure and ground state.", "r²SCAN puts Cu's and Ag's filled d levels too high, so such a compound's gap is typically 0.6 to 1.1 eV too narrow, and can close."], "caution": "Some of these results are doubtful; see the notes after them.", "values": {"mean_surface_energy_J_per_m2": null, "ionisation_energy_eV": null, "electron_affinity_eV": null}, "structure": {"cell": {"a": 8.858, "b": 5.559, "c": 5.834}, "sites": [["Cu", "4a", 0, 0, 0], ["Sb", "4c", 0.3662, 0.25, 0.1527], ["O", "4b", 0.5, 0, 0.5019], ["Se", "4c", 0.1693, 0.25, 0.7833]], "relaxed_in": "r²SCAN", "starting_structure": "a calculated one from the Open Quantum Materials Database", "slab": {"atoms": 40, "thickness_A": 18.3, "surface_cell": {"a": 4.03, "b": 9.73, "gamma": 88.9}}}, "ground_state": {"method": "r²SCAN", "program": "dft", "energy_above_hull_meV_per_atom": 73, "magnetic_order": "none"}, "notes_on_the_results": {"notes": ["As cut, the slab has an electric field inside, from a polar cut or from charge that passes between its sides, and it wasn't relaxed. Another termination of this face needn't have one. Such a field tilts a slab's levels, and makes its energy depend on its thickness. So its figures are unreliable, and none is given as a value.", "The cut breaks 5.1 Cu–Se (2.40 to 2.63 Å) and 2.6 Sb–O (2.03 Å) bonds per nm², besides 5.1 Cu–Cu (2.78 to 2.92 Å), 5.1 Sb–Se (3.37 Å) and 2.6 Sb–O (2.74 Å) contacts, for the two new faces together."], "on_the_method": {"known_error": "None applies, since it gives no value."}}, "run_times": {"this_property": ["The learned potential PET-OMat, first guess at the structure, which DFT may not use (8 atoms): 11 s on 4 vCPUs (AMD EPYC).", "The learned potential PET-OMat, screening and relaxations of candidate slabs, 6 runs (at most 128 atoms): from 76 s (1 face) to 6.5 min (12 faces) on 16 vCPUs, summing to 17 min.", "r²SCAN single point, 26 runs: from 18 s (16 atoms, 144 k-points) to 8.9 min (80 atoms, 42 k-points, cell with vacuum) on 16 vCPUs, summing to 53 min.", "r²SCAN single point, 8 runs: from 20 s (8 atoms, 225 k-points) to 68 s (16 atoms, 120 k-points) on 4 vCPUs (Intel Xeon), summing to 4.5 min.", "r²SCAN relaxation in a fixed cell, 2 runs (12 k-points, cell with vacuum): 47 s (40 atoms, 9 steps) and 1.9 min (64 atoms, 7 steps) on 16 vCPUs.", "r²SCAN single point with band energies (64 atoms, 15 k-points, bands at 18 k-points, cell with vacuum): 2.2 min on 16 vCPUs (AMD EPYC).", "r²SCAN single point with band energies, 2 runs (8 atoms, bands at 1 k-point): 11 s (128 k-points) and 12 s (147 k-points) on 4 vCPUs (Intel Xeon).", "HSE06 single point with band energies (8 atoms, 147 k-points, bands at 4 k-points): 53 s on 16 vCPUs (AMD EPYC).", "HSE06 single point (40 atoms, 6 k-points, cell with vacuum): 94 s on 16 vCPUs (AMD EPYC).", "Together these used 21 vCPU-hours.", "These runs were for 9 cuts of its faces together."]}}